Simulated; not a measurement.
{"formula": "YF3", "space_group": "Pnma", "property": "relaxed structure and ground state", "method": {"name": "BLYP", "program": "dft", "in_general": "The crystal is relaxed with density functional theory in a plane-wave PAW code, using BLYP, a GGA functional, with spin. DFT starts from a learned potential's guess (PET-MAD or PET-OMat) where that lies near the starting structure, and from the starting structure too where the guess goes far. A few collinear magnetic orders are tried wherever a moment survives, and the relaxation keeps the starting symmetry unless such an order lowers it. All this is at 0 K, for perfectly ordered crystals, without zero-point energy, spin–orbit coupling, a Hubbard U or long-range dispersion forces."}, "values": {"volume_Å3_per_atom": 13.42, "density_g_per_cm3": 4.51, "formation_energy_eV_per_atom": -4.26, "band_gap_eV": 7.54, "least_direct_gap_eV": 7.58, "magnetic_order": "none"}, "structure": {"cell": {"a": 6.207, "b": 6.979, "c": 4.956}, "sites": [["Y", "4c", 0.1371, 0.25, 0.034], ["F", "4c", 0.4584, 0.25, 0.854], ["F", "8d", 0.1579, 0.5649, 0.8403]], "relaxed_in": "BLYP", "starting_structure": "a measured one from the Crystallography Open Database", "before_relaxation": {"space_group": "Pnma", "cell": {"a": 6.353, "b": 6.85, "c": 4.393}, "sites": [["Y", "4c", 0.134, 0.25, 0.059], ["F", "4c", 0.472, 0.25, 0.899], ["F", "8d", 0.165, 0.56, 0.863]]}}, "measured": ["Measured at an unlisted temperature: a = 6.353 Å, b = 6.850 Å and c = 4.393 Å (Zalkin and Templeton, Journal of the American Chemical Society 75, 2453, 1953; COD 4124705). The relaxed volume is 12.3% larger. In the measured cell, the relaxed fractional coordinates put every atom within 0.22 Å of its measured place."], "notes_on_the_results": {"notes": ["Relaxed YF₃: space group Pnma, 16 atoms in the primitive cell, 13.42 Å³ per atom, 4.51 g/cm³", "Neighbours: Y has 8 F at 2.18 to 2.40 Å [1 more F at 3.23 Å]. F1 has 2 Y at 2.18 and 2.22 Å (144° apart). F2 has 3 Y (1 at 2.33, 1 at 2.36 and 1 at 2.40 Å). The shortest Y–Y distance is 3.77 Å.", "Formation energy: −4.260 eV per atom, from hcp Y (space group P6_3/mmc) and F₂ molecules.", "Magnetism: no moments survive from a start with parallel spins.", "Band gap (BLYP): 7.54 eV, indirect, from the zone-boundary point k = (0, 0, 0.5) to Γ. The least direct gap is 7.58 eV, at Γ. Here k is in the reciprocal axes of the conventional cell."]}, "run_times": {"this_calculation": ["BLYP single point, 2 runs (16 atoms): 14 s (48 k-points, spin-polarised) and 19 s (180 k-points) on 4 vCPUs (Intel Xeon).", "BLYP relaxation, 2 runs (16 atoms, 48 k-points): 10 s (2 steps) and 19 s (9 steps) on 4 vCPUs (Intel Xeon).", "BLYP single point with band energies, 2 runs (16 atoms, 48 k-points): 10 s (bands at 8 k-points) and 16 s (bands at 72 k-points) on 4 vCPUs (Intel Xeon).", "Together these used 5.9 vCPU-minutes."]}}